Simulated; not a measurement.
{"formula": "WRu7", "space_group": "P-6m2", "property": "vacancy", "of": {"defect": "Ru vacancy", "site": ["Ru", "3j", 0.4966, 0.5034, 0], "charge": 0}, "method": {"name": "r²SCAN supercell, relaxed in a fixed cell", "program": "dft", "known_error": "In 25 pure metals the vacancy's energy was 0.3 eV from the measured one on average and up to 1.1 eV off; no alloy or metallic compound was checked, and of magnetic compounds only two oxides, whose O vacancies were 0.3 and 0.9 eV too high."}, "notes": ["It is in a supercell of 48 atoms that repeats every 9.4 Å.", "In the compound the chemical potential of Ru is at most its element's, and wherever it is lower, the vacancy costs less by as much.", "An element's sites are numbered in the order in which the structure lists them.", "The values leave out spin–orbit coupling."], "values": {"formation_energy_with_its_atom_put_in_its_element_eV": 2.87, "the_same_with_no_atom_moved_eV": 2.94, "element_as": "hcp Ru (space group P6_3/mmc)", "change_of_net_moment_muB": 0.0}, "structure": {"cell": {"a": 5.44, "c": 4.299}, "sites": [["W", "1a", 0, 0, 0], ["Ru", "1d", "1/3", "2/3", 0.5], ["Ru", "3j", 0.4966, 0.5034, 0], ["Ru", "3k", 0.8309, 0.1691, 0.5]], "relaxed_in": "r²SCAN", "starting_structure": "an ordered model of a disordered alloy, made by putting other elements into a structure from the Materials Project or the Crystallography Open Database and relaxing it with the learned potential PET-OMat"}, "ground_state": {"method": "r²SCAN", "program": "dft", "energy_above_hull_meV_per_atom": 0, "magnetic_order": "none"}, "notes_on_the_results": {"notes": ["Of the sites that DFT relaxed, the cheapest is Ru2.", "Relaxing moves the nearest atoms: 10 Ru by 0.02 Å inwards on average; 2 W by 0.01 Å inwards on average.", "A learned potential (PET-OMat) gave DFT its first guesses, and found no other low minimum by pushing the atoms around this vacancy. Also relaxed: Ru3, 0.14 eV higher (its largest move is Ru's 0.04 Å); Ru1, 0.38 eV higher (its largest move is Ru's 0.03 Å). Part of that comparison is only on the relaxation's coarser k-points."]}, "run_times": {"this_property": ["The learned potential PET-OMat, relaxations of a supercell with a vacancy (47 atoms, 3 defect positions): 36 s on 16 vCPUs (AMD EPYC).", "r²SCAN relaxation in a fixed cell, 4 runs (3×3×3 k-mesh): from 32 s (47 atoms, 5 steps) to 65 s (48 atoms, 4 steps) on 16 vCPUs (AMD EPYC), summing to 3.4 min.", "r²SCAN single point, 8 runs (47 atoms): from 40 s (3×3×3 k-mesh, spin-polarised) to 3.2 min (6×6×6 k-mesh) on 16 vCPUs (AMD EPYC), summing to 13 min.", "r²SCAN single point, 5 runs: from 6 s (8 atoms, 162 k-points) to 3.1 min (47 atoms, 3×3×3 k-mesh) on 4 vCPUs, summing to 6.3 min.", "Together these used 5.0 vCPU-hours.", "Its runs, timed or not, include those on the perfect crystal, but not any shared ones behind its element's energy."]}}